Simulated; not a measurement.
{"formula": "SrAu5", "space_group": "R32", "property": "optical response and colour of a metal", "method": {"name": "r²SCAN", "program": "dft", "known_error": "In our tests on 21 metals, its reflectance near 633 nm missed the measured one by 4 percentage points in the median, but by 19 to 28 in copper, TiN and AuAl₂, and in an earlier test by 38 in VN."}, "notes": ["The spectrum is that of independent particles, without local fields or spin–orbit coupling. The free electrons' damping isn't calculated, but taken as 0.1 eV. The transitions between bands are smeared by 0.1 eV, and their lifetimes, which would smooth peaks and dips, are left out.", "A reflectance is a flat surface's at normal incidence, and the colour is that of its mirror reflection in daylight. They and ε are means over polarisations. The film is free-standing and has that mean ε, and the sunlight is AM1.5G. The sphere is far smaller than the wavelength, and a value for a range is a mean over photon energy.", "r²SCAN puts the filled d bands of Au too high, so any transitions from them begin too low, in a true metal by some tenths of an eV.", "The lowest plasmon is taken as the first energy at which ε₁ rises through zero with an ε₂ under 2, or under 5 if that zero is sharp."], "caution": "The crystal's structure or ground state is in some doubt; see the notes after the results.", "structure": {"cell": {"a": 6.278, "c": 11.672}, "sites": [["Sr", "3a", 0, 0, 0], ["Au", "6c", 0, 0, 0.2936], ["Au", "9e", 0.7434, 0, 0.5]], "relaxed_in": "r²SCAN", "starting_structure": "a guess, made by putting other elements into another crystal's structure, and relaxing or resizing it with learned potentials"}, "values": {"unscreened_plasma_energy_of_free_electrons_eV": 4.59, "least_unscreened_plasma_energy_over_polarisations_eV": 4.19, "polarisation_of_plasmon_and_onset": "along c", "lowest_plasmon_eV": null, "interband_onset_eV": null, "reflectance_percent": {"450 nm": 45, "550 nm": 62, "633 nm": 67, "650 nm": 68}, "permittivity_at_633_nm": {"ε1": -11, "ε2": 12}, "interband_ε2": {"0.5 eV": 15, "0.75 eV": 33, "1 eV": 65, "1.25 eV": 45, "1.5 eV": 21, "2 eV": 11, "3 eV": 6.8, "5 eV": 5.6}, "plasmonic_quality_−ε1/ε2_at_633_nm": 0.88, "colour_CIELAB": {"L*": 83, "a*": -2, "b*": 15, "C*": 15}, "sunlight_absorbed_by_an_opaque_piece_percent": 35, "daylight_through_a_10_nm_film_percent": 38, "width_of_hyperbolic_range_eV": 0.0, "absorption_of_a_small_sphere_in_water_um2_per_um3": {"400 to 700 nm": 30, "700 to 1350 nm": 3.8}, "mean_interband_ε2_from_800_to_2500_nm": 39}, "ground_state": {"method": "r²SCAN", "program": "dft", "energy_above_hull_meV_per_atom": 175, "magnetic_order": "none"}, "notes_on_the_results": {"notes": ["The free electrons' plasma energy is 4.59 eV (4.2 across c and 5.3 along c). The plasmon is given for light polarised along c, where the crystal conducts best. That polarisation's ε₁ first rises through zero at 0.78 eV, but with an ε₂ of 34 that is too damped to count as a plasmon. That polarisation has no plasmon up to 24 eV.", "Up to 8 eV, the mean ε₂ of the transitions between bands has a local peak of 66 at 1.0 eV. For light polarised along c, the ε₂ of the transitions between bands is already over 1 at 0.3 eV, the lowest energy that is looked at, so no onset is given.", "At 633 nm, depending on the polarisation, it reflects 66% across c and 70% along c, a contrast of 4 points.", "The absorption of a small sphere of it in water has no strong, clear peak between 0.5 and 5 eV, but rises to 72 μm² per μm³ by 5 eV. The sphere's plasmon needs ε₁ near −3.5 and a small ε₂.", "From 3.99 eV to 4.51 eV, ε₁ is negative for one polarisation and positive for another, and that is the widest of several such stretches. But to count as hyperbolic it has to be larger in size than ε₂ in both, and no such range is 0.05 eV wide. Within that stretch it comes nearest at 4.28 eV, where ε is −0.25 + 5.9i across c and 0.76 + 5.5i along c.", "The remaining notes are on the crystal's structure and ground state.", "The crystal's relaxation moved far from the starting structure.", "The crystal lies 175 meV per atom above another structure of this formula, a measured one (COD 1510572) in space group P6/mmm."]}, "run_times": {"this_property": ["r²SCAN single point with independent-particle optics (6 atoms, 484 k-points, 242-point k-mesh for the optics, 97 bands, k·p interpolation between the k-points): 86 s on 4 vCPUs (Intel Xeon)."]}}